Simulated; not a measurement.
{"formula": "AgAuTe4", "space_group": "P2/c", "property": "a first look at the mean thermal expansion and, from orthorhombic up, each axis's", "method": {"name": "quasi-harmonic phonons in a learned potential, starting from the crystal as relaxed in r²SCAN+rVV10", "program": "the learned potential PET-MAD", "settings": {"potential": "PET-MAD"}, "run_in": "PET-MAD", "by_quantity": ["bulk modulus: PET-MAD, Reuss's bound at 300 K, on a structure that the potential relaxed and DFT didn't", "Grüneisen parameter: PET-MAD, quasi-harmonic to first order, on a structure that the potential relaxed and DFT didn't, at 300 K", "heat capacity: PET-MAD, quasi-harmonic to first order, at constant pressure, on a structure that the potential relaxed and DFT didn't, at 300 K", "linear thermal expansion: PET-MAD, quasi-harmonic to first order, on a structure that the potential relaxed and DFT didn't, at 300 K; a mean over directions"], "in_general": "The potential, not DFT, relaxes the crystal, whose phonons are calculated with it pulled and pushed. Grüneisen's relation gives the expansion, at the volume of 0 K. A potential's phonons can change erratically with strain. Which axis expands most is often wrong. The potential gives the forces and stresses. Our own scripts relax the crystal and take its compliance and force constants by finite differences, phonopy interpolates those, and the scripts sum over the modes.", "caveats": ["This first-order formula was chosen here over the full quasi-harmonic one because it matched measured expansions better, and this crystal may have been among those compared."]}, "values": {"mean_linear_thermal_expansion_at_300_K_by_a_learned_potential_in_10⁻⁶/K": 19.7, "mean_linear_thermal_expansion_from_300_to_1000_K_by_a_learned_potential_in_10⁻⁶/K": null, "mean_Grüneisen_parameter_at_300_K_by_a_learned_potential": 1.11, "thermal_pressure_coefficient_at_300_K_by_a_learned_potential_in_MPa/K": 1.53, "Reuss_bulk_modulus_at_300_K_by_a_learned_potential_in_GPa": "23.7 (and 26.3 at 0 K without vibrations)", "heat_capacity_at_constant_pressure_at_300_K_by_a_learned_potential_in_J/(K·mol_of_atoms)": 24.9, "thermal_expansion_along_a_at_300_K_by_a_learned_potential_in_10⁻⁶/K": null, "thermal_expansion_along_b_at_300_K_by_a_learned_potential_in_10⁻⁶/K": null, "thermal_expansion_along_c_at_300_K_by_a_learned_potential_in_10⁻⁶/K": null}, "structure": {"cell": {"a": 8.928, "b": 4.51, "c": 10.204, "beta": 124.06}, "sites": [["Ag", "2e", 0, 0.0196, 0.25], ["Au", "2b", 0.5, 0.5, 0], ["Te", "4g", 0.2036, 0.4686, 0.2046], ["Te", "4g", 0.3071, 0.0992, 0.0453]], "relaxed_in": "r²SCAN+rVV10", "starting_structure": "a measured one from the Crystallography Open Database"}, "notes_on_the_results": {"notes": ["Thermal expansion, quasi-harmonic to first order, in the learned potential PET-MAD, which learned r²SCAN. The potential itself relaxed the crystal, to 29.30 Å³ per atom, and every value here is for that structure, which DFT didn't relax. The phonons are on a dense mesh, with the crystal pulled and pushed a little. This tool gives the axes only where the symmetry is clearly orthorhombic or higher. It leaves out electrons, spins, defects, melting and other changes of phase, and any anharmonicity beyond the modes' shift with strain.", "At 300 K the mean linear coefficient is 19.7 × 10⁻⁶/K. The mean coefficient is 18.3 at 100 K, 19.5 at 200 K, 19.8 at 400 K, 19.8 at 500 K and 19.9 at 700 K. By 1000 K its mean length has changed by over 1.7%, beyond which this first-order theory isn't trusted. At face value, and if the crystal stays solid, it gives an average of 19.8 from 300 to 1000 K, which isn't counted as a result. The modes and the stiffness are kept as at 0 K, so a real crystal's coefficient usually rises further when hot.", "At 300 K the coefficient is the mean Grüneisen parameter, 1.11, times the heat capacity, 1.38 J/(K cm³), over three times the bulk modulus, 25.9 GPa by Reuss's bound, all at the volume that zero-point motion gives at 0 K. The first two multiply to the thermal pressure coefficient, by which the pressure rises at fixed volume: 1.53 MPa/K.", "The lowest third of the modes, at 43 cm⁻¹ on average and with 51% of their kinetic energy on Te, have a Grüneisen parameter of 2.02, and add 12.2 × 10⁻⁶/K to the mean coefficient. For the middle third (86 cm⁻¹, 77% on Te) those are 1.02 and 6.1, and for the highest (147 cm⁻¹, 73% on Te) 0.25 and 1.5.", "Zero-point motion changes the static crystal's volume by +0.27%, and warming to 300 K by a further +1.55%. That takes the bulk modulus from the static crystal's 26.3 GPa to 23.7. The heat capacity at 300 K is 24.5 J/(K·mol of atoms) at constant volume, and 24.9 at constant pressure."]}, "run_times": {"this_calculation": ["The learned potential PET-MAD, relaxation (12 atoms): 15 s on 4 vCPUs (AMD EPYC).", "The learned potential PET-MAD, relaxation, and quasi-harmonic phonons in supercells (12-atom unit cell): 83 s on 4 vCPUs (AMD EPYC).", "Together these used 6.5 vCPU-minutes."]}}